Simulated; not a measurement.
{"formula": "La2CuRhO6", "space_group": "P-1", "property": "orbital make-up of the electronic states", "method": {"name": "r²SCAN+U (U = 3 eV on Cu), with Löwdin's projections of the states", "program": "our DFT code", "known_error": "In our tests on eleven compounds of Cr to Ni, VASP's U, which acts on other orbitals than our DFT code's, gave the d states 1 to 9 points more of the valence edge, in one made the lowest empty state another band's, and moved the d states' centre up by up to 0.4 eV and the anion's p down by up to 0.6 in the five where those were compared, while another choice of orbitals often changes a share by 10 to 60% of itself."}, "notes": ["Our DFT code projects the states on free atoms' orbitals, made orthogonal by Löwdin's method, and our own script averages over energy, so counts and shares are approximate.", "A shell's centre is the mean energy of the middle 80% of its filled states, over all its element's atoms, and its marks are the means around their 10% and 90% points. Its count includes its share of the bonds, so a formally empty shell has one too.", "What a shell has below the lowest energy that is counted, as in the 2s bands of N, O and F, is left out, so its count can be short.", "Energies are from the Fermi level, and states are counted down to −12 eV. A shell may have gaps between its marks, so its centre is a mean and needn't be a level. Weight in a distant band can pull a mark far out, and the centre too.", "The U lowers the filled states of the shell that it acts on and raises the empty ones, so these figures depend on its size.", "Densities of states are of both spins, and are converged to about 5%, except beside narrow peaks and in dips. Those at the Fermi level are averaged over about 0.1 eV, so beside a steep edge they take in its tail.", "The rest of the states lies in shells that aren't named, such as most elements' outer s, or in no orbital, as between the atoms. Most metals' empty p shells aren't projected on, so their neighbours' counts and shares take in part of that weight.", "The d shell of La is wide enough to take in part of the neighbours' states, so its weight in the filled states and at the Fermi level can be too high.", "The f shell of La is empty in the free atom, so its count is mixed in from other states, and its weight in the filled states and at the Fermi level depends much on the projection.", "The remaining notes are on the crystal's structure and ground state.", "r²SCAN+U can choose the wrong magnetic order, or give one to a crystal that really has none.", "With a U, an order of the d orbitals can distort a crystal far more than it really does."], "caution": "The crystal's structure or ground state is in some doubt; see the notes after the results.", "structure": {"cell": {"a": 5.592, "b": 5.754, "c": 7.746, "alpha": 89.8, "beta": 89.98, "gamma": 87.17}, "sites": [["La", "2i", 0.0071, 0.5578, 0.2505], ["La", "2i", 0.4864, 0.0549, 0.2521], ["Cu", "1a", 0, 0, 0], ["Cu", "1h", 0.5, 0.5, 0.5], ["Rh", "1b", 0, 0, 0.5], ["Rh", "1e", 0.5, 0.5, 0], ["O", "2i", 0.0874, 0.0187, 0.7524], ["O", "2i", 0.1814, 0.2786, 0.4548], ["O", "2i", 0.2194, 0.312, 0.0438], ["O", "2i", 0.2979, 0.7917, 0.0488], ["O", "2i", 0.3036, 0.7978, 0.4542], ["O", "2i", 0.4102, 0.5252, 0.7457]], "relaxed_in": "r²SCAN+U (U = 3 eV on Cu)", "starting_structure": "a calculated one from the Materials Project"}, "values": {"filled_shells": {"La 5d": {"electrons_per_atom": 1.1, "centre_eV": -3.72, "lower_mark_eV": -5.8, "upper_mark_eV": -1.5}, "La 4f": {"electrons_per_atom": 0.2, "centre_eV": -2.65, "lower_mark_eV": -5.0, "upper_mark_eV": -0.9}, "Cu 3d": {"electrons_per_atom": 9.2, "centre_eV": -4.09, "lower_mark_eV": -5.9, "upper_mark_eV": -1.8}, "Rh 4d": {"electrons_per_atom": 7.0, "centre_eV": -3.38, "lower_mark_eV": -6.0, "upper_mark_eV": -0.3}, "O 2p": {"electrons_per_atom": 4.8, "centre_eV": -3.24, "lower_mark_eV": -5.7, "upper_mark_eV": -1.2}}, "states_at_the_fermi_level_per_eV_per_atom": 0.14, "mean_states_per_eV_per_atom_in_ranges_from_the_fermi_level": {"−1.5 to 0 eV": 0.48, "−0.3 to 0 eV": 0.35, "0 to 0.3 eV": 0.29, "0 to 1.5 eV": 0.13}, "shares_at_the_fermi_level_percent": {"Rh 4d": 50, "O 2p": 40, "Cu 3d": 3, "La 5d": 3, "La 4f": 1, "the rest": 3}, "states_at_the_fermi_level_per_eV_per_atom_of_its_element": {"La 5d": 0.02, "La 4f": 0.008, "Cu 3d": 0.048, "Rh 4d": 0.71, "O 2p": 0.094}}, "ground_state": {"method": "r²SCAN+U", "program": "our DFT code", "energy_above_hull_meV_per_atom": 5, "magnetic_order": "ferromagnetic"}, "notes_on_the_results": {"notes": ["Within 1.5 eV of the Fermi level the density of states, per eV and atom and averaged over about 0.1 eV, is highest (0.74) at −0.40 eV. It stays above half of that from −1.08 to −0.18 eV. Unaveraged, it is under 0.002, as in a gap or a very light band, from about +0.37 to +0.67 eV.", "The remaining notes are on the crystal's structure and ground state.", "The crystal's relaxation began in space group P2_1/c with 20 atoms in the primitive cell, and didn't keep that symmetry.", "The electrons with a U may settle in several states, and this is the lowest that a search found in this cell.", "The crystal comes out as a metal with its U, which suits insulators: a U favours moments, and an order of charges or orbitals that would open a gap can be missed.", "The ground state leaves out spin–orbit coupling, which is strong on Rh, and can change or remove the moments, and with them the order and any gap."]}, "run_times": {"this_property": ["Our DFT code, r²SCAN+U single point with density of states (80 atoms, 75 k-points, 324-point k-mesh for the density of states, spin-polarised): 50 min on 32 vCPUs (AMD EPYC)."]}}